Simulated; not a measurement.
{"material": "amorphous Si₅₄N₄₆ at 2.725 g/cm³", "nominal_atomic_percent": {"N": 46.0, "Si": 54.0}, "how_its_cells_were_made": "Learned potentials (NEPs) cooled 6 melts of about 100 atoms (starting temperature 3600 to 4200 K) at 6.3 to 29 K/ps, at the stated density. Of several coolings of each, the amorphous one of lowest energy was annealed by the learned potential PET-MAD. The amorphous ones were 6 from NEP89. VASP, in r²SCAN+rVV10 without spin, then relaxed each glass's atoms at 0 K. Springs hindered gas molecules from forming while it was hot. The density is an input. So fast a quench leaves far more dangling bonds than a real film has, and the composition may really crystallise or unmix.", "cell": "Number 3 of 6. One cell's values scatter about the glass's.", "atoms_in_the_cell": {"N": 46, "Si": 54}, "structure": {"method": "A learned potential's quench, last relaxed in r²SCAN+rVV10 by our DFT code.", "cubic_cell_side_angstrom": 10.961, "positions_angstrom": {"N": [[3.85, 4.23, 8.7], [1.27, 4.85, 7.83], [3.37, 10.2, 2.76], [2.04, 2.21, 6.95], [10.79, 3.58, 5.52], [9.44, 7.64, 7.59], [1.4, 8.37, 0.9], [0.97, 10.13, 3.26], [9.5, 0.79, 10.32], [5.34, 6.33, 9.98], [7.78, 6.31, 5.72], [5.5, 2.24, 9.38], [9.43, 4.99, 7.6], [0.13, 6.29, 5.73], [3.95, 0.2, 8.15], [2.76, 9.11, 9.64], [6.7, 10.96, 8.25], [7.67, 0.94, 5.76], [5.45, 9.2, 9.91], [4.26, 0.74, 0.63], [10.64, 7.7, 3.41], [6.89, 7.66, 0.94], [8.22, 9.36, 9.97], [1.22, 10.6, 7.67], [8.16, 6.46, 9.78], [9.19, 4.12, 3.13], [1.25, 7.75, 7.76], [2.98, 10.67, 5.58], [6.68, 4.68, 8.04], [7.54, 9.22, 6.07], [4.17, 8.6, 7.3], [6.86, 0.55, 0.13], [10.77, 9.17, 5.66], [4.37, 4.56, 0.83], [9.38, 10.61, 7.72], [1.81, 1.74, 4.15], [7.79, 3.6, 5.6], [10.94, 6.53, 9.78], [9.61, 7.92, 0.81], [4.08, 7.92, 0.98], [2.64, 6.35, 10.03], [10.95, 9.34, 9.73], [10.65, 0.9, 5.59], [8.74, 2.75, 0.71], [6.56, 7.39, 7.8], [5.52, 2.36, 6.92]], "Si": [[8.22, 7.87, 10.82], [8.46, 1.01, 0.71], [2.6, 0.53, 7.12], [7.89, 4.87, 6.73], [9.23, 3.32, 4.63], [10.88, 7.74, 6.62], [6.21, 9.0, 4.9], [10.75, 10.58, 6.69], [0.72, 6.46, 4.1], [7.92, 7.71, 6.77], [7.41, 6.42, 2.2], [0.02, 8.01, 10.82], [2.65, 2.53, 2.83], [6.45, 9.81, 2.83], [9.09, 1.05, 4.68], [1.35, 4.01, 1.21], [3.82, 9.1, 5.64], [10.56, 9.31, 3.91], [2.25, 0.02, 4.06], [9.53, 6.33, 8.76], [5.7, 3.49, 1.49], [6.5, 6.63, 4.52], [5.08, 7.21, 6.93], [10.91, 4.87, 6.66], [5.58, 1.73, 0.04], [1.34, 9.23, 8.68], [2.74, 7.89, 10.89], [4.77, 0.33, 2.27], [3.05, 7.23, 4.29], [5.46, 7.79, 0.0], [5.42, 1.1, 8.1], [4.23, 8.48, 2.66], [2.24, 3.46, 8.3], [8.76, 10.58, 2.8], [3.22, 4.94, 2.17], [4.47, 5.61, 5.31], [1.4, 6.31, 8.79], [4.0, 5.24, 10.17], [0.88, 2.2, 5.56], [2.54, 1.13, 0.77], [5.07, 2.38, 3.46], [6.8, 10.27, 9.85], [6.6, 2.31, 5.57], [4.17, 9.52, 8.77], [7.81, 10.68, 6.97], [8.02, 3.98, 1.75], [1.32, 2.56, 10.33], [9.58, 10.31, 9.42], [10.68, 4.91, 2.55], [6.68, 6.14, 8.97], [5.4, 3.53, 8.23], [1.74, 9.97, 1.7], [9.78, 2.56, 10.14], [9.66, 6.95, 2.23]]}}, "density": {"method": "It's an input.", "g_per_cm3": 2.73}, "pressure": {"method": "The static pressure at that density, in r²SCAN+rVV10 by our DFT code.", "known_error": "It was within 1.5 GPa of VASP's in 19 films. It depends on the quench, and isn't a prediction of a deposited film's stress.", "gpa": -1.6}, "thermal_conductivity": {"method": "Calculated by the harmonic theory of Allen and Feldman, in r²SCAN+rVV10 without spin, by our plane-wave PAW DFT code. That relaxed the cell's atoms again at its volume, to 0.003 eV/Å, and found its force constants by perturbation theory, at 500 eV and the k-point (¼, ¼, ¼). They were interpolated to 4×4×4 wavevectors. The long-ranged forces of the Born charges are left out in this cell, where the filled and empty levels at that k-point, which may be a defect's, lie within 0.5 eV, and the levels there are smeared by 0.05 eV. A mode's diffusivity sums its couplings to the others by the heat flux, and we gave that sum's delta function a Gaussian's standard deviation of 1.6 meV, which is four spacings of the lower half of the modes. The modes have Bose–Einstein statistics, and the structure is frozen at every temperature. Anharmonicity, the long free paths of sound waves, any electrons' heat and a film's interfaces are left out.", "known_error": "It failed its check, and can read far too low. For 17 films of silicon nitride, silicon and carbon at room temperature, it gave a median 0.7 of the measured value, and 0.4 to 1.0 for eight in ten. It told them apart no better than one constant does. Hydrogenated silicon came out at a third of the measured value, and a bulk diamond-like carbon at under a tenth. Three carbon films read 0.8 to 1.5 at room temperature, and 0.4 to 0.9 at 100 K.", "cautions": ["Some of these results are doubtful; see the notes after them."], "at_300_k_w_per_m_k": 1.04, "along_x_y_and_z_at_300_k_w_per_m_k": [1.23, 1.0, 0.883], "by_temperature_w_per_m_k": {"100 K": 0.434, "150 K": 0.67, "200 K": 0.838, "250 K": 0.955, "300 K": 1.04, "400 K": 1.14, "500 K": 1.2, "600 K": 1.24}, "notes_on_the_results": {"cautions": ["In this cell, halving or doubling the Gaussian changes the value at 100 K by 16%."]}}, "run_times": ["r²SCAN+rVV10 relaxation, perturbation theory and Allen–Feldman sums in our DFT code (100 atoms): 341 s on 16 vCPUs (AMD EPYC)."]}